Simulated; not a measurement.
{"formula": "PtAu2", "space_group": "P-3m1", "property": "electric field gradients and quadrupole couplings", "method": {"name": "r²SCAN", "program": "dft", "known_error": "These runs use's own PAW data, which differ from the ground state's."}, "notes": ["The gradients are for atoms at rest. Vzz is the tensor's principal value of largest size. A coupling is the size of eQVzz/h, for the isotope's tabulated quadrupole moment Q (Stone, IAEA, INDC(NDS)-0833, 2021).", "Spin–orbit coupling is left out, which can move the gradients at and beside Pt and Au. In our tests it moved some heavy elements' by next to nothing, and Bi's in Bi₂Se₃ by over half.", "We haven't compared a gradient at Pt with measurement, so the known error doesn't cover it."], "caution": "Some of these results are doubtful; see the notes after them.", "structure": {"cell": {"a": 2.855, "c": 7.082}, "sites": [["Pt", "1a", 0, 0, 0], ["Au", "2d", "1/3", "2/3", 0.3303]], "relaxed_in": "r²SCAN", "starting_structure": "a calculated one from the Alexandria database"}, "values": {"sites": {"Pt": {"Vzz_1e21_V_per_m2": -3.56, "asymmetry": 0.0}, "Au": {"Vzz_1e21_V_per_m2": -2.28, "asymmetry": 0.0, "Vzz_axis": "along c", "isotope": "197Au", "quadrupole_coupling_size_MHz": 30.1, "highest_NQR_line_MHz": 15.1}}}, "ground_state": {"method": "r²SCAN", "program": "dft", "energy_above_hull_meV_per_atom": 12, "magnetic_order": "none"}, "notes_on_the_results": {"notes": ["At Au, a coarser mesh of k-points changes the gradient by 6%.", "By Löwdin's projections in the DFT code, Au's d orbitals hold 9.75 electrons, and dxy + dx²−y² − (dxz + dyz)/2 − dz² is +0.01, with z along the axis of Vzz. These counts move charge from anions to cations, so they compare only between sites with like neighbours, and to about 0.03 electron. A positive imbalance makes Vzz more positive, but uneven p orbitals, which aren't counted, often outweigh it.", "The gradient at Pt is what is left of large parts that cancel.", "The gradient at Au is less sure than the known error says. Those of linear gold(I) were 11 to 38% too small, and those of square-planar gold(III) up to 1.9 mm/s off, most of all where the measured one is near zero.", "At Pt, a coarser mesh of k-points may change the gradient by up to a quarter, or by 0.04 × 10²¹ V/m² where it is small."]}, "run_times": {"this_property": ["r²SCAN single point with electric field gradients (3 atoms, 19,773 k-points): 1.7 min on 4 vCPUs (Intel Xeon).", "r²SCAN single point with electric field gradients on a coarser k-mesh as a check (3 atoms, 9,000 k-points): 21 s on 4 vCPUs (Intel Xeon).", "r²SCAN single point (3 atoms, 4,608 k-points): 24 s on 4 vCPUs (AMD EPYC).", "Together these used 9.7 vCPU-minutes."]}}